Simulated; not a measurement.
{"formula": "LaSnSb2", "space_group": "C222_1", "property": "Mössbauer parameters", "of": {"nucleus": "119Sn"}, "method": {"name": "r²SCAN+rVV10", "program": "dft", "known_error": "In our tests its isomer shifts missed 27 measured ones by 0.12 mm/s on average, and its splittings were typically a quarter off, and too large for tin(II)."}, "notes": ["The parameters are for atoms at rest. Velocities are for the γ ray of 23.87 keV. The splitting has the sign of eQVzz, for the excited level's tabulated quadrupole moment Q of −132 mb (Stone, IAEA, INDC(NDS)-0833, 2021).", "The isomer shift is against CaSnO₃ or SnO₂, from the density at the nucleus by a straight line that is fitted to the measured shifts of 27 sites. How well it ranks similar crystals hasn't been tested.", "Spin–orbit coupling is left out, which can move the gradients at and beside Sn and Sb. In our tests it moved some heavy elements' by next to nothing, and Bi's in Bi₂Se₃ by over half."], "values": {"sites": {"Sn": {"isomer_shift_mm_per_s": 2.52, "quadrupole_splitting_mm_per_s": 0.48, "Vzz_1e21_V_per_m2": -5.74, "asymmetry": 0.02, "Vzz_axis": "at 56° to its shortest bond (to Sn)"}}}, "structure": {"cell": {"a": 4.52, "b": 23.266, "c": 4.522}, "sites": [["La", "4b", 0, 0.1422, 0.25], ["Sn", "4a", 0.2125, 0, 0], ["Sb", "4b", 0, 0.395, 0.25], ["Sb", "4b", 0, 0.75, 0.25]], "relaxed_in": "r²SCAN+rVV10", "starting_structure": "a calculated one, made by putting other elements into a structure from the Materials Project or the Crystallography Open Database and relaxing it with the learned potential PET-OMat"}, "ground_state": {"method": "r²SCAN+rVV10", "program": "dft", "energy_above_hull_meV_per_atom": 66, "magnetic_order": "none"}, "notes_on_the_results": {"notes": ["By Löwdin's projections, Sn's valence shell holds 1.54 s and 2.44 p electrons, of which the p orbital along the axis of Vzz holds 0.88 electrons, and the two across it 0.78 each on average. These counts move charge from anions to cations, so they compare only between sites with like neighbours, and to about 0.03 electron. In our tests an imbalance of under 0.2 electron followed the gradient poorly. In a few test crystals an s electron was worth about +3.6 mm/s of shift, and a p electron −0.4."]}, "run_times": {"this_property": ["r²SCAN+rVV10 single point with electric field gradients, 2 runs (8 atoms): 26 s (800 k-points) and 36 s (1,800 k-points) on 16 vCPUs (AMD EPYC).", "r²SCAN+rVV10 single point (8 atoms, 432 k-points): 21 s on 16 vCPUs (AMD EPYC).", "Together these used 22 vCPU-minutes."]}}